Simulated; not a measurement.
{"formula": "Sr2MoO5", "space_group": "P1", "property": "spontaneous polarisation and its reversal", "method": {"name": "r²SCAN, by the Berry phase along a path from a relaxed non-polar structure, at 0 K", "program": "The DFT code, with our own scripts for that structure, the path, the branch and the barrier", "known_error": "In our tests on 22 ferroelectric phases, the polarisation at 0 K was typically 28% from the one measured at finite temperature and usually too high, by half or more in all five with barriers under 5 meV per atom. At worst it was 6.6 times the measured one in SrBi₂Ta₂O₉ and 3.5 times in Sn₂P₂S₆, or 1.9 and 2.3 times other published values, which we took up only after seeing those misses. No measurement tests the barrier or the field."}, "notes": ["The polarisation is the change from the reference, a non-polar structure halfway to the reversed crystal, on the one branch that the Berry phase follows over 6 points of a path from there to the crystal, which are interpolated and not relaxed. It is the charge that this route carries, and one that moves other atoms, or turns whole molecules, can give another size or the opposite sign.", "The components add as vectors along the cell's oblique axes, and so aren't projections.", "The reference was relaxed with its symmetry held, and is given with its own axes, origin and order of sites.", "The shifts of the crystal's sites run from the reference to the crystal, and are measured from the mean of the O atoms.", "The ideal field comes from the path's steepest slope of the energy against the polarisation, with the whole crystal turning over at once. Real crystals switch at far lower fields, by moving the walls between domains, if they don't break down first.", "References were sought only in the crystal's primitive cell. An antipolar order that needs a larger cell wasn't tried, and could lie far lower, even below the crystal.", "The remaining notes are on the crystal's structure and ground state.", "The gap in r²SCAN is typically 20 to 30% too narrow, by our tests."], "caution": "Some of these results are doubtful; see the notes after them.", "values": {"spontaneous_polarisation_μC_per_cm2": 15.5, "switching_barrier_upper_bound_meV_per_atom": 17.8, "polar_well_depth_upper_bound_meV_per_atom": -0.4, "ideal_switching_field_upper_bound_MV_per_cm": 41.6, "its_components_along_the_axes_μC_per_cm2": {"a": -15.5, "b": 0.0}, "quanta_between_branches_μC_per_cm2": {"a": 12.5, "b": 33.6}, "shifts_along_the_polarisation_Å": {"Sr1": 0.05, "Sr2": 0.05, "Sr3": -0.02, "Sr4": -0.01, "Sr5": 0.01, "Sr6": -0.03, "Sr7": -0.04, "Sr8": 0.05, "Mo1": 0.64, "Mo2": 0.03, "Mo3": -0.02, "Mo4": -0.02, "O1": -0.04, "O2": 0.03, "O3": -0.02, "O4": -0.02, "O5": 0.03, "O6": 0.02, "O7": 0.03, "O8": 0.04, "O9": 0.03, "O10": -0.01, "O11": -0.03, "O12": -0.03, "O13": -0.02, "O14": 0.0, "O15": -0.03, "O16": -0.01, "O17": -0.02, "O18": 0.06, "O19": -0.01, "O20": -0.02}, "reference_band_gap_eV": 2.18, "reference_energy_above_the_crystal_meV_per_atom": -0.4, "reference_structure": {"space_group": "P2_1/c", "cell": {"a": 4.095, "b": 11.637, "c": 11.032, "beta": 90.27}, "sites": [["Sr", "4e", 0.2329, 0.2143, 0.3973], ["Sr", "4e", 0.2426, 0.5664, 0.3888], ["Mo", "4e", 0.3364, 0.6198, 0.8298], ["O", "4e", 0.2344, 0.1215, 0.6761], ["O", "4e", 0.2532, 0.0198, 0.2696], ["O", "4e", 0.2547, 0.112, 0.9972], ["O", "4e", 0.2575, 0.7463, 0.7396], ["O", "4e", 0.264, 0.6391, 0.9871]]}}, "structure": {"cell": {"a": 4.094, "b": 11.025, "c": 11.653, "alpha": 90.01, "beta": 90.03, "gamma": 90.13}, "sites": [["Sr", "1a", 0, 0, 0], ["Sr", "1a", 0.0018, 0.4998, 0.9296], ["Sr", "1a", 0.0087, 0.0083, 0.6485], ["Sr", "1a", 0.4815, 0.2941, 0.5], ["Sr", "1a", 0.4857, 0.2852, 0.1486], ["Sr", "1a", 0.4863, 0.7937, 0.43], ["Sr", "1a", 0.4991, 0.7855, 0.7813], ["Sr", "1a", 0.9906, 0.5084, 0.2809], ["Mo", "1a", 0.4266, 0.7272, 0.0953], ["Mo", "1a", 0.5748, 0.2271, 0.8344], ["Mo", "1a", 0.9138, 0.0664, 0.3347], ["Mo", "1a", 0.9155, 0.5668, 0.5953], ["O", "1a", 0.001, 0.8996, 0.8266], ["O", "1a", 0.0043, 0.2211, 0.8363], ["O", "1a", 0.4843, 0.0722, 0.3364], ["O", "1a", 0.486, 0.5731, 0.5936], ["O", "1a", 0.4944, 0.3943, 0.3265], ["O", "1a", 0.4941, 0.1672, 0.6947], ["O", "1a", 0.4956, 0.1366, 0.9606], ["O", "1a", 0.5008, 0.8846, 0.0755], ["O", "1a", 0.5019, 0.3845, 0.8539], ["O", "1a", 0.5049, 0.6365, 0.9692], ["O", "1a", 0.5056, 0.6674, 0.235], ["O", "1a", 0.507, 0.8942, 0.6032], ["O", "1a", 0.9861, 0.4092, 0.5759], ["O", "1a", 0.9912, 0.3993, 0.1029], ["O", "1a", 0.9888, 0.9092, 0.3545], ["O", "1a", 0.9917, 0.1572, 0.4608], ["O", "1a", 0.9939, 0.6569, 0.4688], ["O", "1a", 0.9969, 0.7211, 0.0933], ["O", "1a", 0.9951, 0.1265, 0.1951], ["O", "1a", 0.9984, 0.6268, 0.7348]], "relaxed_in": "r²SCAN", "starting_structure": "a calculated one from the Alexandria database"}, "ground_state": {"method": "r²SCAN", "program": "dft", "energy_above_hull_meV_per_atom": 69, "magnetic_order": "none"}, "notes_on_the_results": {"notes": ["Barrier to reversal: at most 17.8 meV per atom, which is the rise out of the reference, since that lies lower. The crystal needs only 17.4 meV per atom, or less, to fall into it, over a hump at 40% of the way. The points between the two are interpolated and not relaxed, and another route could be easier.", "The path has a gap at every point that was calculated.", "The reference lies below the crystal, so the crystal is at best metastable."]}, "run_times": {"this_property": ["r²SCAN relaxation, 3 runs (32 atoms): from 12 s (16 k-points, 4 steps) to 28 s (80 k-points, 2 steps) on 16 vCPUs (AMD EPYC), summing to 56 s.", "r²SCAN single point with band energies, 3 runs (32 atoms, 16 k-points): from 15 s (bands at 15 k-points) to 23 s (bands at 75 k-points) on 16 vCPUs (AMD EPYC), summing to 55 s.", "r²SCAN single point with Berry-phase polarisation, 6 runs (32 atoms, 63 k-points): 21 to 35 s each on 16 vCPUs (AMD EPYC), summing to 2.8 min.", "Together these used 75 vCPU-minutes."]}}